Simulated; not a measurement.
{"formula": "Ag2BeSnSe4", "space_group": "I-4", "property": "orbital make-up of the electronic states", "method": {"name": "r²SCAN+rVV10, with Löwdin's projections of the states", "program": "our DFT code", "known_error": "In our tests on 61 crystals, our DFT code and VASP agreed within 0.05 eV on a centre and 1 point on a share nine times in ten, but another choice of orbitals often changes a share by 10 to 60% of itself, and typically moves a centre by 0.1 eV, or by 0.3 for an early metal's d and 0.7 for a metal's p."}, "notes": ["Our DFT code projects the states on free atoms' orbitals, made orthogonal by Löwdin's method, and our own script averages over energy, so counts and shares are approximate.", "A shell's centre is the mean energy of the middle 80% of its filled states, over all its element's atoms, and its marks are the means around their 10% and 90% points. Its count includes its share of the bonds, so a formally empty shell has one too.", "Energies are from the valence-band top, and states are counted down to −12 eV, or −17 for Sn 5s, Sn 5p and Se 4p. A shell may have gaps between its marks, so its centre is a mean and needn't be a level. Weight in a distant band can pull a mark far out, and the centre too.", "The shares of the highest filled and the lowest empty state are means over any states that are degenerate with them. Those within 0.3 eV can differ, since a flatter band nearby can outweigh that state.", "These states are calculated without spin–orbit coupling, which would split Se 4p and Sn 5p.", "The remaining notes are on the crystal's structure and ground state.", "r²SCAN+rVV10 puts Cu's and Ag's filled d levels too high, so such a compound's gap is typically 0.6 to 1.1 eV too narrow, and can close."], "caution": "Some of these results are doubtful; see the notes after them.", "values": {"filled_shells": {"Ag 4d": {"electrons_per_atom": 9.8, "centre_eV": -3.23, "lower_mark_eV": -4.3, "upper_mark_eV": -1.4}, "Sn 5s": {"electrons_per_atom": 1.3, "centre_eV": -8.15, "lower_mark_eV": -13.8, "upper_mark_eV": -5.1}, "Sn 5p": {"electrons_per_atom": 2.0, "centre_eV": null, "lower_mark_eV": null, "upper_mark_eV": -1.8}, "Se 4p": {"electrons_per_atom": 4.6, "centre_eV": -2.94, "lower_mark_eV": -5.4, "upper_mark_eV": -0.6}}, "shares_within_0.3_eV_of_the_valence_band_top_percent": {"Se 4p": 70, "Ag 4d": 24, "Sn 5p": 2, "the rest": 4}, "shares_within_0.3_eV_of_the_conduction_band_bottom_percent": {"Se 4p": 34, "Sn 5s": 18, "Ag 4d": 2, "the rest": 45}, "shares_of_the_highest_filled_state_percent": {"Se 4p": 74, "Ag 4d": 22, "the rest": 3}, "shares_of_the_lowest_empty_state_percent": {"Se 4p": 25, "Sn 5s": 19, "Ag 4d": 1, "the rest": 55}}, "structure": {"cell": {"a": 5.966, "c": 10.841}, "sites": [["Ag", "2a", 0, 0, 0], ["Ag", "2c", 0, 0.5, 0.25], ["Be", "2b", 0, 0, 0.5], ["Sn", "2d", 0, 0.5, 0.75], ["Se", "8g", 0.216, 0.227, 0.6126]], "relaxed_in": "r²SCAN+rVV10", "starting_structure": "a calculated one from the Alexandria database"}, "ground_state": {"method": "r²SCAN+rVV10", "program": "our DFT code", "energy_above_hull_meV_per_atom": 15, "magnetic_order": "none"}, "notes_on_the_results": {"notes": ["Part of Sn 5p lies far down, among the s bands, which pull its lower mark down to −13.1 eV, and can pull its centre too, which comes out at −5.11 eV, so neither is given as a value.", "The rest of the states lies in shells that aren't named, such as most elements' outer s, or in no orbital, as between the atoms. At the conduction-band bottom it is so large that the named shells are a poor description. Most metals' empty p shells aren't projected on, so their neighbours' counts and shares take in part of that weight."]}, "run_times": {"this_property": ["Our DFT code, r²SCAN+rVV10 single point with density of states (8 atoms, 6×6×6 k-mesh, 11×11×11 k-mesh for the density of states): 47 s on 16 vCPUs (AMD EPYC)."]}}